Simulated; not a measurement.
{"formula": "Ac2Mn2O3Se2", "space_group": "I4/mmm", "property": "magnetic ordering temperature, exchange couplings and magnons", "method": {"name": "r²SCAN fit to collinear orders' energies, with a classical Monte Carlo", "program": "The DFT code and UppASD 6.0.2", "known_error": "On insulators in our tests, it came within a quarter of the measured ordering temperature for 8 of 17, and was mostly too high."}, "notes": ["The couplings are from the energies of collinear orders, with the relaxed crystal held. 12 runs were made, in cells of up to 18 atoms. The k-meshes have 32 to 64 points.", "The Curie–Weiss temperature is much rougher than an ordering temperature, and can have the wrong sign where couplings compete.", "A coupling's neighbours are the number of such pairs that an atom of its first site has, on average.", "With the same couplings, quantum spins S would have mean-field and Curie–Weiss temperatures (S + 1)/S times as large as these classical ones.", "For Cr, Mn, Fe and Ni, r²SCAN's couplings are about 1.2 to 2.2 times too strong (judging by Alaei et al., arXiv:2504.15764). Classical spins order too low, which partly hides that in the temperature.", "The values leave out spin–orbit coupling.", "The remaining notes are on the crystal's structure and ground state.", "r²SCAN can choose the wrong magnetic order, or give one to a crystal that really has none."], "caution": "Some of these results are doubtful; see the notes after them.", "values": {"neel_temperature_K": 115, "mean_field_temperature_K": 402, "curie_weiss_temperature_K": -724, "model_keeps_the_order": true, "magnon_bandwidth_meV": 41, "fastest_magnon_speed_km_per_s": 11, "mean_spins_with_what_they_induce_μB": {"Mn": 5.0}, "chief_couplings": [{"pair": "Mn–Mn", "distance_Å": 2.96, "neighbours": 4, "spins": "opposed", "J_meV": -36.4}, {"pair": "Mn–Mn", "distance_Å": 4.19, "neighbours": 2, "spins": "parallel", "J_meV": -10.0}, {"pair": "Mn–Mn", "distance_Å": 4.19, "neighbours": 2, "spins": "parallel", "J_meV": -9.0}, {"pair": "Mn–Mn", "distance_Å": 5.92, "neighbours": 4, "spins": "parallel", "J_meV": -0.9}]}, "structure": {"cell": {"a": 4.189, "c": 19.554}, "sites": [["Mn", "4c", 0, 0.5, 0], ["Ac", "4e", 0, 0, 0.1837], ["O", "2a", 0, 0, 0], ["O", "4d", 0, 0.5, 0.25], ["Se", "4e", 0, 0, 0.4047]], "relaxed_in": "r²SCAN", "starting_structure": "a guess, made by putting other elements into another crystal's structure, and relaxing or resizing it with learned potentials"}, "ground_state": {"method": "r²SCAN", "program": "dft", "energy_above_hull_meV_per_atom": 0, "magnetic_order": "antiferromagnetic"}, "notes_on_the_results": {"notes": ["They are fitted to E = −Σ J e·e over pairs of unit vectors, so a positive J favours parallel spins. There are 5 couplings, out to 9.8 Å, which take in those of longer bonds. Of the couplings, 1 is too small to tell from none, and taken as none. The fit has no separate term for one bond within that reach, at 6.62 Å, so its coupling is either missing or taken in by others. The fit misses the energies by 0.28 meV per spin, where those energies span 150 meV per spin.", "All of one atom's couplings add up to: Mn +104 meV. In such a sum each counts as positive where it favours this order. In the model, parallel spins lie 146 meV per spin above this order, with the structure held.", "In the model this order is stable against every small turn, so no spiral, canting or other order lies lower.", "In one direction its order has next to no stiffness, since its layers or chains are hardly coupled or since couplings cancel, and a lone layer or chain of such spins never quite orders. So the Monte Carlo's figure is only an estimate: the temperature at which the order spreads across the finite sample that was simulated, or across one of its layers. Whether and where the real crystal orders would depend on its anisotropy and on quantum fluctuations, which are left out.", "The magnons are from linear spin-wave theory without anisotropy. The long waves' speed in the slowest direction couldn't be settled.", "The remaining notes are on the crystal's structure and ground state.", "Without a U, the gap in r²SCAN of a compound with moments on an open d shell can be several times too narrow."]}, "run_times": {"this_property": ["r²SCAN single point, 12 runs (spin-polarised): from 29 s (9 atoms, 64 k-points) to 92 s (18 atoms, 36 k-points) on 4 vCPUs (Intel Xeon), summing to 13 min.", "UppASD, classical Heisenberg Monte Carlo temperature scan with the model's ground state and spin waves (4 spins and 24 couplings per cell, supercells of some thousands of spins): 75 s on 16 vCPUs (AMD EPYC).", "Together these used 72 vCPU-minutes."]}}